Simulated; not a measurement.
{"formula": "CdTe", "space_group": "Pbca", "property": "relaxed structure and formation energy", "method": {"name": "r²SCAN+rVV10", "program": "dft"}, "notes": ["The values with spin–orbit coupling rest on a further run, with no atom moved. All the others leave it out.", "The hull is built from a list of measured and predicted phases of these elements, in the same method. Most of those were relaxed by a learned potential and then loosely by DFT, which in a few left the potential's cell as it was.", "The formation energy is relative to hcp Cd and trigonal Te.", "The gap in r²SCAN+rVV10 is typically 20 to 30% too narrow, by our tests.", "With spin–orbit coupling a gap in r²SCAN+rVV10 is usually too narrow, so it needn't be nearer the real one than the gap without."], "caution": "Some of these results are doubtful; see the notes after them.", "structure": {"cell": {"a": 7.457, "b": 9.332, "c": 8.033}, "sites": [["Cd", "8c", 0.1357, 0.1504, 0.1057], ["Te", "8c", 0.2384, 0.611, 0.4313]], "relaxed_in": "r²SCAN+rVV10", "before_relaxation": {"source": "a calculated one from the Alexandria database", "space_group": "Pbca", "cell": {"a": 7.991, "b": 9.373, "c": 8.147}, "sites": [["Cd", "8c", 0.1713, 0.1361, 0.0884], ["Te", "8c", 0.1906, 0.6311, 0.4102]]}}, "values": {"formation_energy_eV_per_atom": -0.464, "energy_above_hull_meV_per_atom": 53, "cohesive_energy_eV_per_atom": 2.38, "band_gap_eV": 1.3, "gap_is_direct": true, "least_direct_gap_eV": 1.3, "density_g_per_cm3": 5.7, "volume_Å3_per_atom": 34.94, "magnetic_order": "none", "formation_energy_with_spin_orbit_eV_per_atom": -0.456, "band_gap_with_spin_orbit_eV": 1.09, "least_direct_gap_with_spin_orbit_eV": 1.09, "dimensions_of_bonding": 3, "is_polar": false, "nearest_neighbours_Å": {"Cd–Te": 2.79}, "neighbours": {"Cd": "4 Te at 2.79 to 2.92 Å [CdTe₄ tetrahedron, angles 96 to 117°]", "Te": "4 Cd at 2.79 to 2.92 Å"}, "shortest_distances_of_other_pairs_Å": {"Cd–Cd": 3.86}, "lowest_mixture_of_other_formulas": [{"formula": "CdTe2", "space_group": "Pa-3", "share_of_atoms": 0.75, "formation_energy_eV_per_atom": -0.306, "structure_is_by_analogy": true}, {"formula": "Cd", "share_of_atoms": 0.25}], "energy_above_that_mixture_meV_per_atom": -234}, "measured": ["Measured on CdTe (F-43m): band gap 1.44 eV (298 K).", "Measured on CdTe (F-43m): band gap 1.56 eV (bulk).", "Measured on CdTe (phase not stated): band gap 1.44 eV (298 K, one of two polymorphs).", "Measured on CdTe (phase not stated): band gap 1.5 eV (bulk crystal).", "Measured on CdTe (cubic, F-43m): band gap 1.45 eV.", "Measured on CdTe (F-43m): cohesive energy 96 kcal/mol (four-coordinate structure).", "Measured on CdTe (zincblende, F-43m): cohesive energy 2.08 eV per atom.", "Measured on CdTe (F-43m): cohesive energy 94.6 kcal/mol (atomization energy per formula unit).", "Measured on CdTe (F-43m): density 5.84 g/cm³.", "Measured on CdTe (F-43m): density 5.85 g/cm³ (polycrystal, hot-pressed).", "Measured on CdTe (cubic, F-43m): density 5.86 g/cm³.", "Measured on CdTe (zincblende, F-43m): formation enthalpy -22.1 kcal/mol.", "Measured on CdTe (F-43m): formation enthalpy -92 kJ/mol (298 K).", "Measured on CdTe (F-43m): volume 34.01 Å³/atom (diffraction)."], "notes_on_the_results": {"notes": ["DFT reaches this structure both by itself and after a learned potential has taken the relaxation's first steps. No distortion of lower symmetry was looked for, except any that an order of spins or orbitals brings, so the crystal may be unstable against one.", "The crystal's relaxation moved far from the starting structure.", "Through its 4 Te, Cd shares an edge with 1 Cd, and corners with 10 Cd (Cd–Te–Cd 102 to 130°).", "The crystal lies 53 meV per atom above another structure of this formula, a measured one (COD 9008840) in space group F-43m. That structure has a formation energy of −0.517 eV per atom and 34.7 Å³ per atom, and is listed with 2 atoms in its primitive cell. On its own mesh of k-points, that structure's gap is 1.2 eV in r²SCAN+rVV10.", "No moments survive from a start with parallel spins.", "The band gap is direct, at Γ.", "Its band edges weren't searched for again with spin–orbit coupling, so its gap with that may be too wide."], "on_the_method": {"known_error": "On compounds with a large volume per atom in our tests, it missed measured formation enthalpies by 0.06 eV per atom and volumes by 1.7% on average. Its competing phases and elements may have used any of our builds. Put on one zero, their energies agreed within 0.13 meV per atom in nine of ten, but about one magnetic run in fifty ended in another state."}}, "run_times": {"relaxation_and_ground_state": ["The learned potential PET-MAD, first guess at the structure, which DFT may not use (16 atoms): 20 s on 4 vCPUs (AMD EPYC).", "r²SCAN+rVV10 single point, 2 runs (16 atoms, 3×3×3 k-mesh): 16 s and 27 s (spin-polarised) on 4 vCPUs (AMD EPYC).", "r²SCAN+rVV10 single point, 2 runs (16 atoms): 9 s (3×3×3 k-mesh, spin-polarised) and 10 s (72 k-points) on 16 vCPUs (AMD EPYC).", "r²SCAN+rVV10 relaxation, 3 runs (16 atoms, 3×3×3 k-mesh): from 8 s (2 steps) to 19 s (9 steps) on 16 vCPUs (AMD EPYC), summing to 41 s.", "r²SCAN+rVV10 single point with band energies (16 atoms, 3×3×3 k-mesh, bands at 42 k-points): 15 s on 16 vCPUs (AMD EPYC).", "r²SCAN+rVV10 single point with band energies (16 atoms, 3×3×3 k-mesh, bands at 4 k-points): 17 s on 4 vCPUs (AMD EPYC).", "r²SCAN+rVV10+SOC single point with band energies, 2 runs (16 atoms, 3×3×3 k-mesh, bands at 11 k-points): 23 to 26 s each on 16 vCPUs (AMD EPYC).", "Together these used 38 vCPU-minutes."]}}